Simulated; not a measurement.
{"formula": "C12H20S6", "space_group": "I4_1/a", "property": "relaxed structure and formation energy", "method": {"name": "r²SCAN+rVV10", "program": "dft", "known_error": "On molecular and organic crystals with hydrogen in our tests, none with a Hubbard U, it put 14 formation energies 0.1 eV per atom below their measured enthalpies, and made volumes 5% too small, on average. Its competing phases and elements may have used any of our builds. Put on one zero, their energies agreed within 0.13 meV per atom in nine of ten, but about one magnetic run in fifty ended in another state."}, "notes": ["The hull is built from a list of measured and predicted phases of these elements, in the same method. Most of those were relaxed by a learned potential and then loosely by DFT, which in a few left the potential's cell as it was.", "The formation energy leaves out zero-point energy, which matters with so much hydrogen.", "The cohesive energy is relative to free atoms, and not to free molecules.", "An organic compound can lie far above the hull and still keep, since its bonds change only over high barriers.", "The groups are judged by their atoms' distances, and leave out bonds to metals.", "A label such as C1 counts that element's sites, in the structure's order.", "The formation energy is relative to graphite, H₂ molecules and orthorhombic S₈.", "Our list of phases has no other structure of this formula, so none was compared.", "In a crystal of molecules, the gap in r²SCAN+rVV10 was typically 35 to 45% narrower than by G₀W₀ in our tests."], "values": {"formation_energy_eV_per_atom": -0.065, "energy_above_hull_meV_per_atom": 104, "cohesive_energy_eV_per_atom": 4.21, "band_gap_eV": 3.67, "gap_is_direct": false, "least_direct_gap_eV": 3.74, "density_g_per_cm3": 1.51, "volume_Å3_per_atom": 10.35, "magnetic_order": "none", "covalent_groups_of_non_metals_per_formula_unit": {"C12H20S6": 1}, "dimensions_of_bonding": 0, "is_polar": false, "nearest_neighbours_Å": {"C–H": 1.09, "C–C": 1.53, "C–S": 1.82}, "neighbours": {"C1": "1 C at 1.54 Å and 3 S at 1.82 Å", "C2": "3 H at 1.09 Å and 1 C at 1.53 Å", "C3": "2 H at 1.09 and 1.10 Å (107° apart) and 2 C at 1.53 and 1.54 Å (C–C–C 115°)", "H1, H2, H3, H4 and H5": "1 C at 1.09 to 1.10 Å", "S1 and S2": "2 C at 1.82 Å (102 to 104° apart)"}, "lowest_mixture_of_other_formulas": [{"formula": "CH4", "space_group": "I-43m", "share_of_atoms": 0.658, "formation_energy_eV_per_atom": -0.258, "structure_is_from": "the Materials Project"}, {"formula": "C", "share_of_atoms": 0.184}, {"formula": "S", "share_of_atoms": 0.158}], "energy_above_that_mixture_meV_per_atom": 104}, "structure": {"origin_choice": 2, "cell": {"a": 8.858, "c": 20.043}, "sites": [["C", "16f", 0.0971, 0.1206, 0.1746], ["C", "16f", 0.1401, 0.4754, 0.5644], ["C", "16f", 0.1792, 0.0091, 0.2209], ["H", "16f", 0.0612, 0.0445, 0.4069], ["H", "16f", 0.0926, 0.4549, 0.7482], ["H", "16f", 0.0757, 0.4128, 0.5272], ["H", "16f", 0.1436, 0.059, 0.6517], ["H", "16f", 0.1742, 0.5002, -0.0044], ["S", "8e", 0, 0.25, 0.0191], ["S", "16f", 0.0336, 0.9912, 0.8752]], "relaxed_in": "r²SCAN+rVV10", "before_relaxation": {"source": "a measured one from the Crystallography Open Database", "space_group": "I4_1/a", "origin_choice": 2, "cell": {"a": 8.895, "c": 20.683}, "sites": [["C", "16f", 0.0956, 0.121, 0.173], ["C", "16f", 0.1427, 0.4764, 0.5666], ["C", "16f", 0.1772, 0.0091, 0.2178], ["H", "16f", 0.0736, 0.0411, 0.4053], ["H", "16f", 0.0883, 0.4671, 0.7569], ["H", "16f", 0.0885, 0.4265, 0.5324], ["H", "16f", 0.1599, 0.0689, 0.6531], ["H", "16f", 0.1831, 0.4789, 0.0054], ["S", "8e", 0, 0.25, 0.0225], ["S", "16f", 0.0348, 0.9891, 0.8752]]}}, "measured": ["Measured at 193 K: a = 8.895 Å and c = 20.683 Å (Mahjoub and Zantour, Zeitschrift für Kristallographie - New Crystal Structures 215, 577, 2000; COD 8101351). The relaxed volume is 3.9% smaller. In the measured cell, the relaxed fractional coordinates put every atom but H within 0.07 Å of its measured place, and every H within 0.29 Å. A measured place of H is often rough, above all where it was found with X-rays, which hardly see H and put it too near the atom that it is bonded to."], "notes_on_the_results": {"notes": ["DFT reaches this structure both by itself and after a learned potential has taken the relaxation's first steps. No distortion of lower symmetry was looked for, except any that an order of spins or orbitals brings, so the crystal may be unstable against one.", "The strongest bonds, judged by their lengths, form separate C₁₂H₂₀S₆ groups, and the shortest contact between those is H–H at 2.32 Å. Between atoms other than H it is C–C at 3.61 Å.", "No moments survive from a start with parallel spins.", "The band gap is indirect, from the zone-boundary point k = (0, 0, 1) to a point near k = (0.21, 0.48, 0.03). The least direct gap lies at a point near k = (0.14, 0.55, 0.03). Here k is in the reciprocal axes of the conventional cell."]}, "run_times": {"relaxation_and_ground_state": ["The learned potential PET-MAD, first guess at the structure, which DFT may not use (76 atoms): 23 s on 4 vCPUs (AMD EPYC).", "r²SCAN+rVV10 single point, 2 runs (76 atoms, 16 k-points, spin-polarised): 15 to 19 s each on 16 vCPUs (Intel Xeon).", "r²SCAN+rVV10 relaxation, 4 runs (76 atoms): from 8 s (9 k-points, 3 steps) to 24 s (16 k-points, 11 steps) on 16 vCPUs, summing to 58 s.", "r²SCAN+rVV10 single point with band energies, 3 runs (76 atoms, 16 k-points): from 13 s (bands at 15 k-points) to 33 s (bands at 46 k-points) on 16 vCPUs (Intel Xeon), summing to 73 s.", "Together these used 46 vCPU-minutes."]}}